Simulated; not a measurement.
{"material": "bilayer FeCl₂", "family": "bilayers of layered halides, oxides and other crystals", "design": {"layer": "FeCl2"}, "joint": "bilayer FeCl₂", "method": "Two layers in vacuum, at 0 K, with their atoms and lattice relaxed in r²SCAN+rVV10 (PAW, 500 eV, and 700 eV for the lattice). They are also pressed up to 1.2 Å closer and relaxed again, and the lower minimum is kept. Stiffnesses are those between the layers' centres of mass, with each plane of atoms free to move as a whole, and that for shear is the mean of two directions. The parted layers keep the joint's lattice. Where a crystal has two unlike gaps that alternate, only one is calculated. What is given for one layer is the bottom one's, and the top one may differ. A gap under 0.05 eV is given as 0. None is given unless r²SCAN+rVV10's runs agree in each atom's moment and in the direct gap at the zone's centre, and HSE06 keeps the atoms' spins. The starting order of the spins was picked from collinear starts in one layer, in three cells of twice the area, by single points in r²SCAN+rVV10. It needn't be the lowest, or the real crystal's. Another order replaces parallel spins, and a larger cell the layer's own, only if it is over 10 meV lower for each magnetic atom. No other spin state of the atoms, noncollinear order, order between the layers, stacking or charge-density wave is sought. Each of the joint's relaxations and groups of single points begins with the DFT code's search for lower electronic states in that order of spins, and goes on from the state that it finds, as do the band gaps' runs. That state can order the d orbitals and lower the symmetry, and so distort the cell and split the shear modes, which needn't happen in the real bilayer. No other pattern of orbitals is compared, and spin–orbit coupling, which acts on the same orbitals, is left out. The band gaps weren't checked against measurements.", "check_against_measurements": {"summary": "The gap was compared with those of 43 bulk crystals (Crystallography Open Database), 36 of them with halogens outermost. On the 40 that gave a value it was 0.02 Å too wide on average, and 0.11 Å off in a change between two of them, against 1.0 Å for predicting none. Only three had gaps under 2 Å, which came out about 0.16 Å too narrow, and without them the error is 0.09 Å against 0.46. All but one had at most 8 atoms in a layer's cell, as only half of the list does. The comparison leaves out hydroxides, which are unchecked, and five layers with pnictogens outermost that had been compared earlier, one of which was 1.1 Å wider than its bulk crystal. The stiffnesses were compared with 13 crystals' each, nearly all from a bulk crystal's elastic constants or vibrations, which needn't be a bilayer's. A change in the shear stiffness was off by a factor of 2.3, against 2.7 for predicting none, and one in the normal stiffness by a factor of 2.6, which is no better than predicting none. Without that same pnictogen the factors are 1.5 and 1.9. The work of separation is unchecked.", "properties": {"gap between the layers": {"bar": "met", "least_change_taken_as_resolved": "0.35 Å"}}, "failed": {"normal stiffness": "an error in a change of 0.96 in the logarithm, against a bar of 0.25 and 0.88 for predicting no change"}}, "caution": "Some of these results are doubtful; see the notes after them.", "start": "The layers began as they lie in a library's structure of the crystal, in space group 12, which a learned potential had relaxed, or had left as listed if it hardly moved it. Their gap began at 3.63 Å. Once relaxed, they were pressed 1.2 Å closer and relaxed again, which led to the same energy, within 0.002 J/m².", "spins": "The spins began parallel. In one layer as it began, parallel spins gave a lower energy than none, in r²SCAN+rVV10. The cell's moment is 8.00 μB.", "k_mesh": [18, 17], "values": {"normal_stiffness_GPa_per_nm": 46.9, "breathing_mode_per_cm": 36.9, "breathing_mode_share_of_rigid_motion": 1.0, "shear_stiffness_GPa_per_nm": 11.0, "shear_modes_per_cm": [17.7, 18.1], "gap_between_outermost_nuclei_angstrom": 3.077, "nearest_atoms": "Cl–Cl", "nearest_distance_angstrom": 3.69, "work_of_separation_J_per_m2": 0.205, "rigid_pull_angstrom_and_J_per_m2": [[-0.3565, 0.0473], [-0.1765, 0.0094], [0.0035, 0.0], [0.1835, 0.0068], [0.3635, 0.0218], [0.5435, 0.0401], [0.7235, 0.059], [0.9035, 0.0768], [1.0835, 0.0928]], "one_layer_as_it_lies_in_the_joint": {"method": "HSE06 without spin–orbit coupling", "band_gap_eV": 3.04}, "bilayer": {"method": "HSE06 without spin–orbit coupling", "band_gap_eV": 3.01}}, "structure_before_relaxing": {"lattice_angstrom": [[3.4955, 0.0, 0.0], [-1.7478, 3.0904, 0.0], [0.0, 0.0, 25.92]], "symbols": ["Fe", "Cl", "Cl", "Fe", "Cl", "Cl"], "positions_angstrom": [[0.0, 0.032, 9.76], [0.0, 2.087, 11.146], [1.748, 1.067, 8.374], [0.0, 0.095, 16.16], [0.0, 2.15, 17.546], [1.748, 1.13, 14.774]], "layer": [0, 0, 0, 1, 1, 1]}, "structure": {"lattice_angstrom": [[3.5088, 0.0, 0.0], [-1.7544, 3.0955, 0.0], [0.0, 0.0, 22.68]], "symbols": ["Fe", "Cl", "Cl", "Fe", "Cl", "Cl"], "positions_angstrom": [[0.0, 0.047, 8.418], [0.0, 2.121, 9.8], [1.754, 1.068, 7.034], [0.0, 0.08, 14.258], [0.0, 2.155, 15.642], [1.754, 1.101, 12.877]], "layer": [0, 0, 0, 1, 1, 1]}, "notes_on_the_results": {"warnings": ["The band gaps are those of this static order of the spins, and the bilayer's can depend strongly on the order between its layers. r²SCAN and HSE06 can give ordered moments, and with them a gap, to a crystal that is really a metal."]}, "run_times": ["r²SCAN+rVV10 single points (3 atoms): 16 s on 4 vCPUs (AMD EPYC).", "r²SCAN+rVV10 single points (3 atoms): 18 s on 16 vCPUs (Intel Xeon).", "r²SCAN+rVV10 relaxation of the lattice in the DFT code, with a search for lower states, 2 runs (6 atoms): 568 to 651 s each on 8 vCPUs (AMD EPYC, Intel Xeon).", "r²SCAN+rVV10 relaxation, with a search for lower states, 3 runs (3 to 6 atoms): 71 to 164 s each on 8 vCPUs (AMD EPYC, Intel Xeon).", "r²SCAN+rVV10 single points, with a search for lower states, 13 runs (6 atoms): 83 to 704 s each on 8 vCPUs (AMD EPYC, Intel Xeon).", "r²SCAN+rVV10 and HSE06 band edges, 2 runs (3 to 6 atoms): 97 to 155 s each on 16 vCPUs (AMD EPYC, Intel Xeon)."]}